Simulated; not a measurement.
{"formula": "TbFeO3", "space_group": "Pnma", "property": "the electronic and static permittivities, Born charges and optical vibrations at Γ", "method": {"name": "the dielectric response, starting from the crystal as relaxed in revPBE", "program": "our DFT code", "run_in": "revPBE", "as_run": ["Our DFT code calculated the response to a field and the vibrations at Γ by perturbation theory in revPBE, for the relaxed crystal, in its magnetic order."], "by_quantity": ["birefringence: revPBE, of the electrons alone, at long wavelengths; in size", "refractive index: revPBE, of the electrons alone, at long wavelengths"], "in_general": "Perturbation theory gives the electronic permittivity and, except in most magnets, the Born charges. Where it can't take the ground state's functional, another stands in. Harmonic vibrations give the ions' part. Against measurements, r²SCAN's electronic permittivity was typically 5% off (HSE06's 2%), at worst 31% high or 66% low, and the top frequency 3%. Across 120 crystals, r²SCAN's static permittivity was typically 4% off below 20, and 21% above. Our DFT code gives the electrons' response and force constants. A repeat uses VASP. Our own scripts take slopes where runs give only forces or Berry phases, impose symmetry and sum rules, find the modes, and apply Gonze and Lee's formulas.", "caveats": ["In our tests r²SCAN's ε∞ was 7% above measurement in GaAs, but 29% in Cu₂O, whose band edge has d states.", "Our PAW files hold the 4f electrons of Tb in the core, as those of a trivalent ion, so its 4f moments and levels are left out unless a method treats that shell by name."]}, "notes": ["Our DFT code calculated the response to a field and the vibrations at Γ by perturbation theory in revPBE, for the relaxed crystal, in its magnetic order."], "caution": "Some of these results are doubtful; see the notes after them.", "structure": {"cell": {"a": 5.699, "b": 7.727, "c": 5.346}, "sites": [["Tb", "4c", 0.0711, 0.25, 0.4799], ["Fe", "4a", 0, 0, 0], ["O", "4c", 0.4609, 0.25, 0.6119], ["O", "8d", 0.1946, 0.5576, 0.6952]], "relaxed_in": "revPBE", "starting_structure": "a measured one from the Crystallography Open Database"}, "values": {"electronic_permittivity": 10.18, "static_permittivity": 54.1, "refractive_index": 3.191, "birefringence": 0.161, "lowest_optical_vibration_at_Γ_in_cm⁻¹": 66, "highest_vibration_at_Γ_without_the_longitudinal_shift_in_cm⁻¹": 538, "highest_vibration_at_Γ_with_the_longitudinal_shift_in_cm⁻¹": 538}, "notes_on_the_results": {"notes": ["Electronic permittivity ε∞, with the ions held: 10.70 along a, 10.18 along b and 9.67 along c, with a mean of 10.18. Well below the gap and above the vibrations, the mean gives a refractive index of 3.191, and the birefringence is 0.161. In revPBE, whose gaps are usually too narrow, the least direct gap is only 0.71 eV, so the index and the figures that follow from it may be too large. In our tests r²SCAN's ε∞ was 7% above measurement in GaAs, but 29% in Cu₂O, whose band edge has d states.", "Born charges in e, as means over directions: Tb +3.92 (principal values +3.66, +3.76 and +4.33), Fe +4.88, O1 −2.94 (principal values −3.82, −2.93 and −2.08), O2 −2.93 (principal values −3.94, −2.53 and −2.31).", "Static permittivity, with the ions free and the cell held: 56.0 along a, 54.9 along b and 51.5 along c, with a mean of 54.1. Of the 43.9 that the ions add to the mean, 8.82 comes from the vibration at 180 cm⁻¹ (kinetic energy 53% Fe and 39% O), 7.08 from that at 138 cm⁻¹ (57% O and 35% Fe) and 6.99 from that at 195 cm⁻¹ (67% O, 17% Tb and 16% Fe). The lowest vibration that adds 0.1 or more is at 88 cm⁻¹ (72% Tb and 25% Fe), and adds 1.06. The polar vibrations' mean frequency, weighted by what each adds and taken over inverse squares, is 174 cm⁻¹.", "Optical vibrations at Γ, without the longitudinal shift, run from 66 to 538 cm⁻¹, and number 57. The lowest one's kinetic energy is 78% Tb, 11% Fe and 11% O, and the highest one's 100% O. With the field that a long polar wave brings, the polar vibrations reach 537 cm⁻¹ at most, so the highest frequency is still the 538 of one that isn't polar."], "on_the_method": {"caveats": ["In revPBE, whose gaps are usually too narrow, the least direct gap is only 0.71 eV, so the index and the figures that follow from it may be too large."]}}, "run_times": {"this_calculation": ["Our DFT code, revPBE DFPT Γ-point phonons, permittivity and Born charges with their ground state (20 atoms, 180 k-points, 720-point k-mesh for the field's response in a reduced basis, spin-polarised): 43 min on 16 vCPUs (AMD EPYC)."]}}